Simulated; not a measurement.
{"formula": "NaAgReCl6", "space_group": "P-31c", "property": "refractive index and optical absorption", "method": {"name": "r²SCAN+rVV10 by independent particles, moved to HSE06's gap, without excitons, local fields, phonons or spin–orbit coupling", "program": "dft", "known_error": "We have no test on magnets, and in our tests on 54 other crystals with direct gaps over 1.2 eV, it missed the refractive index measured below the gap by 3% on average."}, "notes": ["In a magnet one shift for all transitions is crude, and those within an ion's own shell, which colour many such crystals, are missing. If p, d or f levels of Re form a band edge, spin–orbit coupling mixes them, which can brighten a weak or forbidden transition, though not one that parity forbids, and can shrink the spread between polarisations.", "Spin–orbit coupling, which is left out, may change the gap and this spectrum.", "The onsets share the error of HSE06's gap. In our one test on a magnet of a 4d or 5d metal HSE06's gap was about 2 eV wider than the measured one, and in 44 magnetic insulators of 3d metals it missed by 0.7 eV on average.", "The remaining notes are on the crystal's structure and ground state.", "Without a U, the gap in r²SCAN+rVV10 of a compound with moments on an open d shell can be several times too narrow.", "With spin–orbit coupling a gap in r²SCAN+rVV10 is usually too narrow, so it needn't be nearer the real one than the gap without.", "The magnetic orders were compared without spin–orbit coupling, which is strong on Re, and can change which is lowest.", "r²SCAN+rVV10 can choose the wrong magnetic order, or give one to a crystal that really has none."], "caution": "Some of these results are doubtful; see the notes after them.", "values": {"refractive_index_at_long_wavelengths": 2.02, "electronic_permittivity": 4.07, "refractive_index_at_589_nm": 2.12, "refractive_index_at_589_nm_by_polarisation": {"across c": 2.11, "along c": 2.13}, "birefringence_at_long_wavelengths": 0.015, "birefringence_at_589_nm": 0.025, "abbe_number": 11, "onset_of_direct_absorption_at_1_per_μm_eV": 2.86, "onset_above_band_gap_eV": 0.11, "onset_of_direct_absorption_at_10_per_μm_eV": 3.19, "direct_absorption_at_589_nm_per_μm": 0, "efficiency_of_an_ideal_solar_cell_0.5_μm_thick_by_direct_absorption_percent": 6.2}, "structure": {"cell": {"a": 6.547, "c": 11.329}, "sites": [["Na", "2c", "1/3", "2/3", 0.25], ["Ag", "2b", 0, 0, 0], ["Re", "2d", "2/3", "1/3", 0.25], ["Cl", "12i", 0.0398, 0.3716, 0.6284]], "relaxed_in": "r²SCAN+rVV10", "starting_structure": "a calculated one from the Alexandria database"}, "ground_state": {"method": "r²SCAN+rVV10", "program": "dft", "energy_above_hull_meV_per_atom": 22, "magnetic_order": "antiferromagnetic"}, "notes_on_the_results": {"notes": ["Every transition is moved up by 1.06 eV, which makes the least direct gap 2.79 eV, as in HSE06. The band gap in HSE06 is 2.75 eV, and without phonons nothing is absorbed between the two.", "The transition across r²SCAN+rVV10's least direct gap is weak: its Kane energy 2|p|²/m is 0.05 eV, as a mean over polarisations (0.07 across c and 0.00 along c). That is summed over the 2 transitions within about 0.03 eV of the lowest. The first transition at that point whose mean Kane energy is 1 eV or more lies 2.14 eV higher.", "Some polarisation reaches 1 per μm at 2.81 eV, and at 2.92 eV all of them do, a spread of 0.11 eV. By axis, it is first reached at 2.83 eV across c and 2.92 eV along c.", "Up to 10 eV, the mean ε₂, smoothed by 0.1 eV, has 6 peaks, of which the lowest in energy and the most prominent are 1.2 at 3.1 eV, 3.4 at 5.3 eV, 2.6 at 6.8 eV and 3.7 at 8.6 eV.", "Sunlight (AM1.5G) offers 3.5 mA/cm² above the band gap of 2.75 eV, of which a film 500 nm thick on a mirror, with no reflection at its front, absorbs 2.7. With only the radiative loss of a perfect absorber with that gap, a film's efficiency would be 6.2%.", "The order of its spins splits polarisations that the given structure makes alike, so the spread of the onsets is unsure, and the birefringence may owe something to that order.", "The remaining notes are on the crystal's structure and ground state.", "The ground state's band edges weren't searched for again with spin–orbit coupling, so its gap with that may be too wide."]}, "run_times": {"this_property": ["HSE06 single point with band energies (36 atoms, 8 k-points, bands at 7 k-points, spin-polarised): 2.8 min on 32 vCPUs (Intel Xeon).", "r²SCAN+rVV10 single point with independent-particle optics (36 atoms, 72 k-points, 345 bands, k·p interpolation between the k-points, spin-polarised): 6.6 min on 16 vCPUs (Intel Xeon).", "r²SCAN+rVV10 single point with independent-particle optics (36 atoms, 72 k-points, 1 k-point for the optics, 81 empty bands, spin-polarised): 2.0 min on 16 vCPUs (Intel Xeon).", "Together these used 3.8 vCPU-hours."]}}